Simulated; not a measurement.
{"formula": "KLi(NH2)2", "space_group": "Pnma", "property": "relaxed structure and formation energy", "method": {"name": "r²SCAN+rVV10", "program": "dft", "known_error": "On molecular and organic crystals with hydrogen in our tests, none with a Hubbard U, it put 14 formation energies 0.1 eV per atom below their measured enthalpies, and made volumes 5% too small, on average. Its competing phases and elements may have used any of our builds. Put on one zero, their energies agreed within 0.13 meV per atom in nine of ten, but about one magnetic run in fifty ended in another state."}, "notes": ["A learned potential took the relaxation's first steps, and DFT finished it. No distortion of lower symmetry was looked for, except any that an order of spins or orbitals brings, so the crystal may be unstable against one.", "The hull is built from a list of measured and predicted phases of these elements, in the same method. Most of those were relaxed by a learned potential and then loosely by DFT, which in a few left the potential's cell as it was.", "The formation energy leaves out zero-point energy, which matters with so much hydrogen, and in our tests those of compounds rich in N–H bonds lay 0.06 to 0.19 eV per atom below their measured enthalpies.", "A label such as N1 counts that element's sites, in the structure's order.", "The formation energy is relative to bcc K, bcc Li, N₂ molecules and H₂ molecules.", "Our list of phases has no other structure of this formula, so none was compared.", "The gap in r²SCAN+rVV10 is typically 20 to 30% too narrow, by our tests."], "structure": {"cell": {"a": 7.202, "b": 3.671, "c": 11.393}, "sites": [["K", "4c", 0.1287, 0.25, 0.2328], ["Li", "4c", 0.3776, 0.25, 0.5008], ["N", "4c", 0.123, 0.25, 0.9072], ["N", "4c", 0.1462, 0.25, 0.6168], ["H", "4c", 0.1254, 0.25, 0.8173], ["H", "4c", 0.261, 0.25, 0.9283], ["H", "8d", 0.0787, 0.0357, 0.5782]], "relaxed_in": "r²SCAN+rVV10", "before_relaxation": {"source": "a guess, made by putting other elements into another crystal's structure, and relaxing or resizing it with learned potentials", "space_group": "Pnma", "cell": {"a": 7.344, "b": 3.721, "c": 11.495}, "sites": [["K", "4c", 0.1285, 0.25, 0.2337], ["Li", "4c", 0.379, 0.25, 0.5025], ["N", "4c", 0.1228, 0.25, 0.909], ["N", "4c", 0.1477, 0.25, 0.6192], ["H", "4c", 0.127, 0.25, 0.8199], ["H", "4c", 0.2576, 0.25, 0.9308], ["H", "8d", 0.0801, 0.0386, 0.5823]]}}, "values": {"formation_energy_eV_per_atom": -0.541, "energy_above_hull_meV_per_atom": 0, "cohesive_energy_eV_per_atom": 3.23, "band_gap_eV": 3.19, "gap_is_direct": true, "least_direct_gap_eV": 3.19, "density_g_per_cm3": 1.72, "volume_Å3_per_atom": 9.41, "magnetic_order": "none", "dimensions_of_bonding": 1, "is_polar": false, "nearest_neighbours_Å": {"N–H": 1.02, "Li–N": 2.05, "K–N": 2.78}, "neighbours": {"K": "8 N at 2.78 to 3.24 Å [KN₈ cube; 1 more N at 3.71 Å]", "Li": "4 N (1 at 2.05, 2 at 2.12 and 1 at 2.13 Å) [LiN₄ tetrahedron, angles 105 to 120°]", "N1": "2 H at 1.02 Å (103° apart), 3 Li (1 at 2.05 and 2 at 2.12 Å) and 4 K (2 at 3.03 and 2 at 3.24 Å)", "N2": "2 H at 1.02 Å (100° apart), 1 Li at 2.13 Å and 4 K (2 at 2.78 and 2 at 3.20 Å)", "H1": "1 N at 1.02 Å, facing 1 N at 2.29 Å (N–H···N 177°)", "H2 and H3": "1 N at 1.02 Å, facing 1 N at 2.82 to 2.94 Å (N–H···N 149 to 156°, beyond van der Waals contact)"}, "shortest_distances_of_other_pairs_Å": {"Li–Li": 2.54, "K–Li": 3.22, "K–K": 3.62}, "lowest_mixture_of_other_formulas": [{"formula": "K2Li(NH2)3", "space_group": "P4_2/m", "share_of_atoms": 0.75, "formation_energy_eV_per_atom": -0.506, "structure_is_from": "the Materials Project"}, {"formula": "LiNH2", "space_group": "I-4", "share_of_atoms": 0.25, "formation_energy_eV_per_atom": -0.587, "structure_is_from": "the Materials Project"}], "energy_above_that_mixture_meV_per_atom": -14}, "notes_on_the_results": {"notes": ["Through its 4 N, Li shares edges with 2 Li, and corners with 2 Li (Li–N–Li 120°). That count leaves out K.", "The strongest bonds, judged by their lengths, form chains, and the shortest contact between those is H–H at 2.13 Å. Between atoms other than H it is K–N at 3.20 Å.", "The relaxed crystal is itself among the listed phases, one built by analogy with a form of RbLiN₂H₄.", "No moments survive from a start with parallel spins.", "The band gap is direct, at Γ."]}, "run_times": {"relaxation_and_ground_state": ["The learned potential PET-MAD, first guess at the structure, which DFT may not use (32 atoms): 15 s on 4 vCPUs (AMD EPYC).", "r²SCAN+rVV10 single point, 2 runs (32 atoms): 7 s (36 k-points, spin-polarised) and 8 s (120 k-points) on 16 vCPUs (AMD EPYC).", "r²SCAN+rVV10 relaxation (32 atoms, 36 k-points, 6 steps): 6 s on 16 vCPUs (AMD EPYC).", "r²SCAN+rVV10 single point with band energies (32 atoms, 36 k-points, bands at 72 k-points): 13 s on 16 vCPUs (AMD EPYC).", "r²SCAN+rVV10 single point with band energies (32 atoms, 36 k-points, bands at 4 k-points): 9 s on 4 vCPUs (AMD EPYC).", "Together these used 11 vCPU-minutes."]}}